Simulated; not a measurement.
{"step": "a step that breaks Ge4–H243, Ge7–H244, Ge15–H244 and O121–Al218 and forms Ge4–H244, Ge7–Ge15 and O121–H243, which the search gave in place of Ge–H + H in a bond of the channel → bare Ge + H₂, in a cell of charge +1", "site": "a dangling bond on Ge, backed by two Ge and one O", "place": "0.3 Å into the Ge from interface 2, the lower (001) face of Ge under Al₂O₃", "stack": "Al₂O₃ on Ge(001)", "model": "The clean cell has 242 atoms and is 11.4 × 11.4 Å in the plane. It repeats 17 Å of Ge and 13 Å of amorphous Al₂O₃, with no vacuum. The cell is a periodic stack of 17 Å of Ge(001), at its own r²SCAN lattice in the plane, and 13 Å of amorphous Al₂O₃, of about 3.1 g/cm³. The channel's two faces have 25 Ge–O and 4 Ge–H bonds, and 2 Ge–Ge between their own atoms. The film has just enough oxygen to close every shell. The learned potentials NEP89 and PET-MAD melted the film and cooled it over about 140 ps, with restraints that kept the faces' chosen bonds, the layers and a small dipole, and kept it from crystallising. It was chosen from several such quenches for a clean gap and a weak field in the channel, in r²SCAN. r²SCAN made and undid 12 defects in it, to let it settle, and relaxed its atoms and its period. A real interface has many local structures, and this is only one model. ", "method": "Plane-wave PAW DFT in our DFT code, with waves that fade out about a cutoff of 510 eV and end at 561, the one k-point (¼, ¼, ¼) and 0.01 eV of Gaussian smearing. A model of springs sketched routes for this step, with its possible partners and the sides from which they meet. PET-MAD and another learned potential followed those, and proposed 4 routes. The meta-GGA r²SCAN took a single point at each one's top, and relaxed the ends of each, with all atoms free in a fixed lattice. It ran a climbing-image nudged elastic band of five inner images on 1 of them. The screened hybrid HSE06 then relaxed that route's ends and band again. The values in the double range-separated hybrid HISS are single points on HSE06's structures. A charge's periodic images are removed by this study's own solution of Komsa and Pasquarello's model for layered dielectrics. A band edge is the bulk's in the same functional, lined up by the potential in its layer. Every functional's start, top and end were solved with a search for lower electronic states. This is one step at one site of one model, and another mechanism can be lower. The energies have no vibrations, tunnelling or temperature.", "known_errors": "Against 10 measured activation energies of H₂'s reaction with dangling bonds and of the H's loss, with zero-point terms, HSE06 was 0.35 eV off on average (16% of their size). That missed our marks, but beat predicting no change between like cases. The others' mean misses were: HISS 0.36 eV (17%), r²SCAN 0.39 eV (18%). At the Si and Ge of a channel, its barriers counted from H₂ in the gas were on average 0.33 eV too low (21%), and its energies to free an H atom 0.48 eV too high (18%). Some of the measured barriers count from H₂ dissolved in the oxide, which could move that first error by 0.1 eV (6%) either way. Those are all in Si, SiGe, SiC or SiO₂, and no other material's, passivant's or step's energy was checked. This stack's HSE06 barrier for holes from Ge into amorphous Al₂O₃, as a mean over its interfaces, is 0.90 eV (28%) under one laboratory's measurement. In 162 cases drawn at random, a wider search from another seed found a top over 0.1 eV lower in r²SCAN for 11, by up to 1.05 eV (65% of its barrier). In 124 cases, VASP's r²SCAN barrier on the same structures differed by 0.01 eV on average (0.9%). A site alone was relaxed once from the clean stack's structure, with no search for lower forms. ", "notes": ["The path was begun for the named step, so a more direct one between these ends can be much lower.", "In HSE06 and r²SCAN the step between the relaxed ends differs from its name, as O121–H243 also forms and H243–H244 is parted at both ends.", "In r²SCAN the path passes a well of at least 0.32 eV, so it is more than one step, and only one of its tops was climbed."], "conventions": "The reaction energy is the end's less the start's. Each is this route's own local minimum, with the reactants or the products side by side, and their lowest form can lie well under it. Atoms keep their numbers in the clean stack, but for added ones and the site's own H, which follow those, and z runs across the layers. Each near atom is given in one periodic image, so a bond may cross the cell's edge. An IAO charge is an atom's charge in our DFT code's intrinsic atomic orbitals. This thin cell's gap is wider than the bulk's, so it can hold a carrier on atoms that it would leave in a thick layer.", "bonds_in_HSE06": {"broken": ["Ge4–H243", "Ge7–H244", "Ge15–H244", "O121–Al218"], "formed": ["Ge4–H244", "Ge7–Ge15", "O121–H243"]}, "barrier_eV": {"HSE06": 0.34, "HISS": 0.51, "r²SCAN": 0.29}, "reverse_barrier_eV": {"HSE06": 2.57, "HISS": 2.89, "r²SCAN": 2.35}, "reaction_energy_eV": {"HSE06": -2.22, "HISS": -2.37, "r²SCAN": -2.06}, "eV over the neutral dangling bond alone, H₂ in the gas and a hole at the valence edge of Ge": {"start": {"HSE06": 0.65, "HISS": 0.36, "r²SCAN": 0.85}, "top": {"HSE06": 0.99, "HISS": 0.87, "r²SCAN": 1.14}, "end": {"HSE06": -1.57, "HISS": -2.02, "r²SCAN": -1.21}}, "agreement_of_the_functionals": {"spread_of_the_barrier": "0.22 eV, or 65% of HSE06's barrier", "all_give_the_reaction_energy_one_sign": true}, "paths": {"HSE06": {"distance_along_it_angstrom": [0.0, 1.4, 2.8, 4.76, 6.9, 9.39, 11.71], "uncorrected_energy_eV": [0.0, 0.34, -0.17, -1.98, -1.78, -2.14, -2.24], "lengths_angstrom": {"Ge4–H243": [1.5, 1.51, 1.51, 1.51, 2.45, 4.71, 3.79], "Ge4–H244": [3.41, 2.9, 1.87, 3.23, 2.45, 2.26, 1.51], "Ge7–Ge15": [3.09, 2.69, 2.42, 2.43, 2.44, 2.44, 2.42], "Ge7–H244": [1.65, 1.91, 2.95, 3.21, 3.03, 3.24, 4.3], "Ge15–H244": [1.69, 1.76, 1.68, 2.79, 2.62, 2.9, 3.42], "O121–Al218": [2.01, 1.99, 2.02, 1.94, 2.7, 2.87, 2.89], "O121–H243": [2.25, 2.23, 2.1, 2.33, 0.98, 1.0, 0.99], "H243–H244": [3.72, 2.92, 2.34, 2.81, 2.42, 3.29, 2.39]}}, "r²SCAN": {"distance_along_it_angstrom": [0.0, 1.32, 2.76, 5.16, 7.12, 9.14, 10.99], "uncorrected_energy_eV": [0.0, 0.29, -0.22, -1.87, -1.55, -1.66, -2.08], "lengths_angstrom": {"Ge4–H243": [1.5, 1.51, 1.51, 1.51, 2.32, 3.72, 3.8], "Ge4–H244": [3.42, 2.92, 1.83, 3.68, 2.68, 2.25, 1.51], "Ge7–Ge15": [3.1, 2.68, 2.41, 2.42, 2.43, 2.44, 2.41], "Ge7–H244": [1.64, 1.9, 2.96, 3.49, 2.98, 3.2, 4.32], "Ge15–H244": [1.68, 1.73, 1.69, 3.16, 2.52, 2.83, 3.44], "O121–Al218": [2.01, 1.98, 2.01, 1.93, 2.54, 2.96, 2.89], "O121–H243": [2.23, 2.22, 2.1, 2.29, 1.0, 0.96, 0.99], "H243–H244": [3.76, 2.96, 2.35, 3.22, 2.74, 2.26, 2.4]}}}, "hydrogen's_vibrations_in_r²SCAN": {"moving_atoms_with_all_others_held": ["H243", "H244"], "harmonic_modes_per_cm": {"start": [447, 534, 797, 906, 1762, 2209], "top": ["481i", 477, 627, 816, 1250, 2202], "end": [503, 623, 771, 1345, 2207, 3032]}, "zero_point_energy_to_add_eV": {"barrier": {"H": -0.08, "D": -0.056}, "reverse_barrier": {"H": -0.193, "D": -0.136}, "reaction_energy": {"H": 0.113, "D": 0.08}}}, "rates": {"about": "Estimates as (kT/h) exp(−barrier/kT), with any zero-point term above, and with no entropy or tunnelling. They are for atoms that already lie as at that end, so the supply of a reactant isn't in them. A barrier under 0.15 eV has none, nor has a path with no top between its ends, or an end that is held or that lies over a dip. The isotope ratio is from the harmonic partition functions of the modes above. An error of 0.1 eV is a factor of 18 at 125 °C, and of 6 at 400 °C.", "forward at 125 °C": {"log10_per_second": {"HSE06": 9.6, "HISS": 7.5, "r²SCAN": 10.3}, "spread_in_decades": 2.8, "rate_over_that_with_D_for_every_moving_H": 2.1}, "forward at 400 °C": {"log10_per_second": {"HSE06": 11.2, "HISS": 9.9, "r²SCAN": 11.6}, "spread_in_decades": 1.7, "rate_over_that_with_D_for_every_moving_H": 1.7}, "reverse at 125 °C": {"log10_per_second": {"HSE06": -17.2, "HISS": -21.2, "r²SCAN": -14.4}, "spread_in_decades": 6.8, "rate_over_that_with_D_for_every_moving_H": 5.2}, "reverse at 400 °C": {"log10_per_second": {"HSE06": -4.6, "HISS": -7.0, "r²SCAN": -3.0}, "spread_in_decades": 4.0, "rate_over_that_with_D_for_every_moving_H": 2.6}}, "electrons_in_HSE06": {"gap of Ge, eV": 0.67, "start": {"iao_charges": {"H243": 0.01, "H244": -0.1, "Ge4": 0.66, "Ge7": 1.03, "Ge15": 0.15}, "localised orbitals over the valence edge of Ge": [{"eV": 0.68, "spin": "both", "filling": 0.0, "largest_shares": {"Ge15": 0.12, "H244": 0.07, "Ge7": 0.06, "Ge16": 0.06}}]}, "top": {"iao_charges": {"H243": 0.0, "H244": 0.12, "Ge4": 0.66, "Ge7": 0.9, "Ge15": -0.01}}, "end": {"iao_charges": {"H243": 0.38, "H244": -0.04, "Ge4": 0.63, "Ge7": 0.84, "Ge15": -0.07}}}, "ends_in_HSE06": {"start": [{"atom": "H243", "bonds_angstrom": {"Ge4": 1.503}}, {"atom": "H244", "bonds_angstrom": {"Ge7": 1.646, "Ge15": 1.687}, "bond_angles_degrees": [136.2]}, {"atom": "Ge4", "bonds_angstrom": {"H243": 1.503, "O110": 1.787, "Ge10": 2.475, "Ge15": 2.496}, "bond_angles_degrees": [93.2, 99.3, 112.6, 114.4, 115.1, 123.1]}, {"atom": "Ge7", "bonds_angstrom": {"H244": 1.646, "O109": 1.772, "O117": 1.797, "Ge16": 2.454}, "bond_angles_degrees": [91.8, 95.6, 104.9, 107.3, 119.5, 133.2]}, {"atom": "Ge15", "bonds_angstrom": {"H244": 1.687, "Ge23": 2.464, "Ge20": 2.476, "Ge4": 2.496}, "bond_angles_degrees": [83.6, 107.6, 108.0, 111.1, 111.7, 131.1]}], "end": [{"atom": "H243", "bonds_angstrom": {"O121": 0.99}}, {"atom": "H244", "bonds_angstrom": {"Ge4": 1.509}}, {"atom": "Ge4", "bonds_angstrom": {"H244": 1.509, "O110": 1.796, "Ge10": 2.472, "Ge15": 2.497}, "bond_angles_degrees": [97.9, 99.8, 111.9, 115.1, 116.0, 116.9]}, {"atom": "Ge7", "bonds_angstrom": {"O109": 1.826, "O117": 1.842, "Ge15": 2.418, "Ge16": 2.477}, "bond_angles_degrees": [85.1, 102.2, 110.6, 114.7, 117.1, 120.1]}, {"atom": "Ge15", "bonds_angstrom": {"Ge7": 2.418, "Ge20": 2.478, "Ge23": 2.479, "Ge4": 2.497}, "bond_angles_degrees": [100.0, 103.7, 106.7, 107.6, 108.3, 127.2]}]}, "near_atoms_in_HSE06_angstrom": {"start": {"H244": [0.68, -0.31, 0.83], "Ge15": [0.04, 1.04, 1.62], "O181": [-1.34, -0.53, -1.32], "Ge7": [2.11, -0.7, 0.12], "O117": [1.43, -0.93, -1.53], "Al239": [-0.24, -1.55, -2.1], "Ge4": [-0.67, 2.67, -0.13], "H243": [-1.04, 2.07, -1.45], "O109": [2.83, 0.85, -0.34], "Ge20": [-1.25, -0.66, 2.88], "Al218": [-2.74, 0.27, -1.94], "Al148": [2.27, 0.3, -2.57], "O215": [1.22, 1.6, -3.08], "O173": [-3.33, 1.57, -0.91], "O110": [0.67, 3.74, -0.65], "Ge23": [1.74, 2.12, 3.03], "O121": [-1.78, 1.25, -3.41], "Ge16": [3.31, -2.18, 1.66], "O142": [-0.3, -1.49, -3.9], "Al195": [-0.26, 1.63, -4.16], "Ge8": [4.24, 1.81, 0.36], "Ge10": [-2.32, 3.76, 1.37], "O145": [-3.89, 0.15, -3.38], "Ge5": [1.8, 4.87, 0.12], "O190": [-0.08, 3.38, -4.21], "Al136": [-3.42, 1.79, -4.0], "Al226": [-1.75, -2.04, -4.93], "O204": [-2.94, 3.58, -3.89]}, "top, those over 0.1 Å from the start": {"H244": [0.0, 0.0, 0.0], "Ge15": [-0.02, 0.98, 1.46], "O181": [-1.19, -0.43, -1.24], "Ge7": [1.82, -0.51, 0.2], "Ge4": [-0.77, 2.8, -0.13], "H243": [-1.12, 2.25, -1.49], "O109": [2.79, 0.86, -0.45], "Al148": [2.35, 0.29, -2.48], "Ge23": [1.69, 2.08, 2.95], "Ge16": [3.17, -2.06, 1.62], "Ge10": [-2.4, 3.83, 1.39]}, "end, those over 0.1 Å from the start": {"H244": [-1.21, 2.22, -1.41], "Ge15": [0.11, 0.9, 1.46], "O181": [-1.47, -0.28, -1.64], "Ge7": [1.73, -0.43, 0.25], "O117": [1.27, -0.82, -1.49], "Al239": [-0.32, -1.45, -2.13], "H243": [-1.52, 0.53, -3.08], "O109": [2.81, 0.85, -0.49], "Al218": [-3.11, 0.17, -1.54], "Al148": [2.31, 0.32, -2.47], "O215": [1.3, 1.62, -3.17], "O173": [-3.51, 1.58, -0.65], "Ge23": [1.62, 2.11, 3.02], "O121": [-1.62, 1.23, -3.78], "Ge16": [3.08, -2.04, 1.57], "Al195": [-0.07, 1.71, -4.41], "O145": [-3.81, 0.2, -3.18], "O190": [0.0, 3.44, -4.25], "O204": [-2.87, 3.54, -3.81]}}, "run_times": ["r²SCAN relaxation in our DFT code (242 atoms): 102 s on 16 vCPUs (AMD EPYC).", "r²SCAN single point with a search for lower states in our DFT code, 2 runs (241 to 242 atoms): 150 to 388 s each on 16 vCPUs (AMD EPYC, Intel Xeon 6975P-C).", "sketches of the reaction's routes from a model of springs: 5 s on 2 vCPUs (AMD EPYC).", "searches for saddles and their ends with a learned potential, and not DFT (243 atoms): 44 s on one shared H100.", "r²SCAN single point in our DFT code, 4 runs (243 atoms): 75 to 283 s each on 16 vCPUs (AMD EPYC, Intel Xeon).", "r²SCAN relaxation of a reaction's end in our DFT code, 7 runs (241 to 243 atoms): 136 to 429 s each on 16 vCPUs (AMD EPYC, AMD EPYC 9755, Intel Xeon).", "search of the reaction's routes with the learned potential PET-MAD (243 atoms): 813 s on 16 vCPUs (AMD EPYC).", "r²SCAN relaxation of a reaction's end in our DFT code, 2 runs (243 atoms): 19 to 30 s each on one H100.", "r²SCAN elastic band in our DFT code (243 atoms): 71 s on one H100.", "r²SCAN single point with a search for lower states in our DFT code, 3 runs (243 atoms): 13 to 17 s each on one H100.", "HSE06 relaxation in our DFT code (242 atoms): 231 s on 32 vCPUs (AMD EPYC).", "HSE06 single point with a search for lower states in our DFT code, 4 runs (242 to 243 atoms): 46 to 53 s each on one H100.", "HSE06 relaxation of a reaction's end in our DFT code, 3 runs (241 to 243 atoms): 17 to 26 s each on one H100.", "HSE06 elastic band in our DFT code (243 atoms): 163 s on one H100.", "HSE06 single point with a search for lower states in our DFT code (241 atoms): 1,508 s on 32 vCPUs (Intel Xeon).", "HISS single point with a search for lower states in our DFT code, 4 runs (241 to 243 atoms): 60 to 70 s each on one H100.", "HISS single point with a search for lower states in our DFT code (242 atoms): 83 s on one H200.", "r²SCAN displacements of hydrogen in our DFT code, 3 runs (243 atoms): 590 to 1,665 s each on 16 vCPUs (AMD EPYC, Intel Xeon)."]}